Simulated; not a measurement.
{"formula": "NiP2O7", "space_group": "P-1", "property": "band gap and magnetic moments under pressure", "method": {"name": "r²SCAN+U (U = 2.4 eV on Ni), from cells of slightly less and more volume with the shape and atoms relaxed, at 0 K", "program": "dft", "known_error": "In our tests of r²SCAN on nine mostly stiff crystals without moments, the gap's dE/d ln V was on average 1.0 eV from the measured one and its dE/dP 7 meV per GPa, though a soft crystal's error per GPa can be many times that, and those tests say nothing of a magnet's slopes."}, "notes": ["The remaining notes are on the crystal's structure and ground state.", "In our tests on oxides, the gap in r²SCAN with a U missed measured ones by 0.5 eV on average, and was about as often too wide as too narrow.", "r²SCAN+U can choose the wrong magnetic order, or give one to a crystal that really has none."], "caution": "Some of these results are doubtful; see the notes after them.", "values": {"gap_slope_with_pressure_meV_per_GPa": -6.8, "gap_slope_with_log_volume_eV": 0.3, "least_direct_gap_slope_with_log_volume_eV": 0.53, "log_moment_slope_with_log_volume": 0.04, "hydrostatic_bulk_modulus_GPa": 43.4}, "structure": {"cell": {"a": 6.441, "b": 6.516, "c": 6.695, "alpha": 89.3, "beta": 113.36, "gamma": 94.08}, "sites": [["Ni", "2i", 0.1045, 0.357, 0.2044], ["P", "2i", 0.2216, 0.8524, 0.2454], ["P", "2i", 0.3487, 0.6137, 0.6572], ["O", "2i", 0.0603, 0.6688, 0.1305], ["O", "2i", 0.118, 0.0527, 0.2378], ["O", "2i", 0.1917, 0.6619, 0.7643], ["O", "2i", 0.2522, 0.4145, 0.5248], ["O", "2i", 0.3494, 0.7938, 0.4927], ["O", "2i", 0.4002, 0.9054, 0.1509], ["O", "2i", 0.4091, 0.4007, 0.1879]], "relaxed_in": "r²SCAN+U (U = 2.4 eV on Ni)", "starting_structure": "a calculated one from the Alexandria database"}, "ground_state": {"method": "r²SCAN+U", "program": "dft", "energy_above_hull_meV_per_atom": 222, "band_gap_eV": 0.29, "magnetic_order": "ferromagnetic"}, "notes_on_the_results": {"notes": ["With 1% less and more volume (steps of 0.01 in ln V), and the shape and atoms relaxed, in the same magnetic order, the pressure changes by +0.45 and −0.42 GPa, which is a bulk modulus of 43.4 GPa. Each 1% of volume changes a by 0.23%, b by 0.21% and c by 0.63%, and the angles too.", "The r²SCAN+U gap changes by −2 meV when squeezed and by +4 meV when stretched, so dE/d ln V is 0.30 eV and dE/dP is −6.8 meV per GPa.", "The least direct gap changes by −5 meV when squeezed and by +5 meV when stretched, so its dE/d ln V is 0.53 eV and its dE/dP is −12.3 meV per GPa.", "The integral of the spin density's size, which is 0.43 μB per atom, changes by −0.05% when squeezed and by +0.04% when stretched, so d ln m/d ln V is 0.04. The net moment doesn't change.", "A slope of under 1 eV in the volume is within the method's error, so even its sign is unsure.", "The remaining notes are on the crystal's structure and ground state.", "Another structure of this formula, one from the Materials Project in space group P2_1, lies 30 meV per atom below the crystal."]}, "run_times": {"this_property": ["r²SCAN+U relaxation in a fixed cell, 11 runs (20 atoms, 150 k-points, spin-polarised): from 45 s (6 steps) to 3.0 min (7 steps) on 16 vCPUs, summing to 20 min.", "r²SCAN+U single point with band energies, 3 runs (20 atoms, 150 k-points, bands at 260 k-points, spin-polarised): 41 to 73 s each on 16 vCPUs (Intel Xeon), summing to 3.0 min.", "Together these used 6.0 vCPU-hours."]}}